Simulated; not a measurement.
{"formula": "FeGaF6", "space_group": "R-3", "property": "relaxed structure and formation energy", "method": {"name": "r²SCAN+U (U = 2.5 eV on Fe)", "program": "dft", "known_error": "On oxides and halides with a U in our tests, it missed measured formation enthalpies by 0.03 eV per atom and volumes by 1% on average. Its competing phases and elements may have used any of our builds. Put on one zero, their energies agreed within 0.13 meV per atom in nine of ten, but about one magnetic run in fifty ended in another state."}, "notes": ["A learned potential took the relaxation's first steps, and DFT finished it. No distortion of lower symmetry was looked for, except any that an order of spins or orbitals brings, so the crystal may be unstable against one.", "The hull is built from a list of measured and predicted phases of these elements, in the same method. Most of those were relaxed by a learned potential and then loosely by DFT, which in a few left the potential's cell as it was.", "The energies of the metals with a U, and of O₂, F₂ and Cl₂, each have a shift that is fitted to measured formation enthalpies.", "In our tests on fluorides of Cr and Co, the method favoured the metal's higher valence by about 0.2 eV per metal atom, which bears on the energy above the hull.", "The formation energy is relative to Fe's fitted energy, α-Ga and F₂'s fitted energy.", "Our list of phases has no other structure of this formula, so none was compared.", "Its gap is called direct or indirect in the zone of the magnetic cell, which is twice as large as the crystal's primitive cell and folds its bands.", "In our tests on five chlorides and bromides, the gap in r²SCAN with a U was up to 1.5 eV too narrow. We have tested no fluoride, whose gap may be several eV too narrow.", "r²SCAN+U can choose the wrong magnetic order, or give one to a crystal that really has none."], "structure": {"cell": {"a": 5.016, "c": 13.287}, "sites": [["Fe", "3a", 0, 0, 0], ["Ga", "3b", 0, 0, 0.5], ["F", "18f", 0.005, 0.3865, 0.2489]], "relaxed_in": "r²SCAN+U (U = 2.5 eV on Fe)", "before_relaxation": {"source": "a calculated one from the Alexandria database", "space_group": "R-3", "cell": {"a": 5.128, "c": 13.427}, "sites": [["Fe", "3a", 0, 0, 0], ["Ga", "3b", 0, 0, 0.5], ["F", "18f", 0.0035, 0.3948, 0.2492]]}}, "values": {"formation_energy_eV_per_atom": -2.771, "energy_above_hull_meV_per_atom": 7, "band_gap_eV": 3.93, "gap_is_direct": false, "least_direct_gap_eV": 3.96, "density_g_per_cm3": 4.12, "volume_Å3_per_atom": 12.06, "magnetic_order": "antiferromagnetic", "kind_of_order_is_decided_in_this_method": true, "net_moment_μB_per_formula_unit": 0.0, "dimensions_of_bonding": 3, "is_polar": false, "nearest_neighbours_Å": {"Ga–F": 1.89, "Fe–F": 1.94}, "neighbours": {"Fe": "6 F at 1.94 Å [FeF₆ octahedron]", "Ga": "6 F at 1.89 Å [GaF₆ octahedron]", "F": "1 Ga at 1.89 Å and 1 Fe at 1.94 Å (Ga–F–Fe 145°)"}, "shortest_distances_of_other_pairs_Å": {"Fe–Ga": 3.65}, "lowest_mixture_of_other_formulas": [{"formula": "FeF3", "space_group": "R-3c", "share_of_atoms": 0.5, "formation_energy_eV_per_atom": -2.638, "structure_is_from": "the Materials Project"}, {"formula": "GaF3", "space_group": "R-3c", "share_of_atoms": 0.5, "formation_energy_eV_per_atom": -2.918, "structure_is_from": "the Materials Project"}], "energy_above_that_mixture_meV_per_atom": 7}, "notes_on_the_results": {"notes": ["Through its 6 F, Fe shares corners with 6 Ga. Through its 6 F, Ga shares corners with 6 Fe.", "Occupations of the d shells' natural orbitals, out of 1 for each spin, with U = 2.5 eV on Fe: Fe, majority 0.99 × 5 and minority 0.19 × 2, 0.08, 0.07 × 2."]}, "run_times": {"relaxation_and_ground_state": ["The learned potential PET-OMat, first guess at the structure, which DFT may not use (8 atoms): 11 s on 4 vCPUs (AMD EPYC).", "r²SCAN+U single point, 7 runs: from 5 s (8 atoms, 98 k-points, light settings) to 20 s (8 atoms, 432 k-points, spin-polarised) on 4 vCPUs (AMD EPYC), summing to 65 s.", "r²SCAN+U single point, 3 runs (16 atoms, spin-polarised): from 6 s (64 k-points, light settings) to 14 s (216 k-points) on 16 vCPUs (AMD EPYC), summing to 27 s.", "r²SCAN+U relaxation (8 atoms, 98 k-points, spin-polarised, 7 steps): 13 s on 4 vCPUs (AMD EPYC).", "r²SCAN+U single point with band energies, 2 runs (16 atoms, 216 k-points, spin-polarised): 21 s (bands at 14 k-points) and 28 s (bands at 134 k-points) on 16 vCPUs (AMD EPYC).", "Together these used 26 vCPU-minutes."]}}